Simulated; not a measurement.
{"series": "Scattering at the faces of Al8Mo3 (space group C2/m), flat and bare", "what_changes": "the face", "about": "These values are gathered from the members' own records, and the series may have further members that aren't given here. A pair of members is compared in the methods that have both. The methods disagree on it if two put it in opposite orders, each by more than any stated margin, and it's otherwise too close to tell if one is within that margin. Signs are counted likewise. A percentage is null where the mean size is within the margin. Agreement between methods doesn't show that they're right.", "quantities": [{"quantity": "drift_lost", "methods_and_checks": ["Plane-wave PAW DFT in the DFT code gave the probabilities with which the face reflects each Bloch state at the Fermi level of a half-infinite crystal into each other one. Boltzmann's equation then gave what that costs a current along the face, with the crystal's own band velocities and one mean free path for all states. Nothing is fitted. Each face is flat, and was relaxed in r²SCAN in its smallest repeat. All methods share those structures. Faces and their endings were chosen by their geometry, and not by their energies. drift_lost is 0 for a face that keeps every electron's velocity along it, and 1 for a diffuse one, and it passes 1 where electrons are turned back. One minus it is the specularity that gives a thick film the same resistivity under Fuchs' boundary condition on this crystal's own Fermi surface. That isn't the one that the free-electron formula would fit, nor the share that keeps its wavevector. The added resistivity times the thickness is for one such face on a film that is much thicker than the mean free path, and doesn't depend on that path. Both are means over the current's directions in the face, unless one is named. A point defect's cross-section is the rise in drift_lost over the flat bare face's, times the area for each defect. The atoms are frozen. Left out are roughness on scales beyond the cell, any conduction by surface states or by a covering layer itself, collisions while an electron lingers at the face, and a thin film's own quantised bands. This method missed its lab check. The main method differed from 14 measured rises in resistivity of thin single-crystal films, of 6 elemental metals, by a factor of 1.8 on average (all too low), with a guessed roughness or cover and the other face diffuse. In the one magnet it was over fourfold too low. It differed from 12 measured effects of covering or roughening a face by a factor of 2.0 on average, and on differences between one metal's covers did hardly better than predicting none. Nearly all of those measurements are from one laboratory. No compound has a firm check. Earlier calculations of scattering at faces missed too. For adsorbates in eight small cells, a cutoff of 570 eV, a thicker slab and a denser self-consistent mesh each moved drift_lost by at most 1.5%, four times the summed k-points by at most 3% (but one bare face's by 7%), and a deeper and finer relaxation by at most 6%. Cells 1.5 times as wide moved it by at most 3% for four rough faces and by +13% for an oxidised one, and raised four lone adsorbates' cross-sections by 0 to 23%. A smearing of 0.2 eV can itself change a face's reflections. Quantum wave packets, in tight-binding models fitted to DFT, were run on wide unrelaxed films 4 to 10 nm thick, with a lifetime of 15 fs. Their rise over the bulk's resistivity was the following multiple of this model's for the same finite film: 1.07 to 1.4 for rough Cu(111) and Cu(100), 1.4 to 1.6 for rough Rh(111), 1.6 to 2.4 for rough Mo(100), 0.8 to 0.9 for flat Cu(111), 1.2 to 1.3 for flat Rh(111), and 1.6 to 1.9 for flat Mo(100). On flat Cu(100) they gave a rise of 2 to 4%, where this model gives under 0.5%."], "members": [{"member": "Al8Mo3(001), ending in Al that lies 1.16 Å above the next layer, of Mo", "note": "Its values are averaged over the thermal window at 300 K, and aren't the Fermi level's alone. With one lifetime in place of one path, its drift_lost in r²SCAN is 0.20.", "r²SCAN": 0.142, "PBEsol": 0.135, "LAK": 0.165}, {"member": "Al8Mo3(100), ending in Al that lies 0.37 Å above the next layer, of Al (cut 1)", "note": "Its values are averaged over the thermal window at 300 K, and aren't the Fermi level's alone. With one lifetime in place of one path, its drift_lost in r²SCAN is 0.15. Its own record has a doubt.", "r²SCAN": 0.128, "PBEsol": 0.118, "LAK": 0.156}], "agreement": {"margin": 0.02, "all methods": {"on_each_member's_sign": {"agree": 2, "disagree": 0}, "on_each_pair's_order": {"agree": 0, "disagree": 0, "too_close_to_tell": 1}}, "PBEsol against r²SCAN": {"on_each_member's_sign": {"agree": 2, "disagree": 0}, "on_each_pair's_order": {"agree": 0, "disagree": 0, "too_close_to_tell": 1}, "mean_difference": -0.0085, "mean_absolute_difference_as_percent_of_the_mean_size": 6.3, "mean_absolute_difference_in_changes_between_members_as_percent_of_their_mean_size": null}, "LAK against r²SCAN": {"on_each_member's_sign": {"agree": 2, "disagree": 0}, "on_each_pair's_order": {"agree": 0, "disagree": 0, "too_close_to_tell": 1}, "mean_difference": 0.0255, "mean_absolute_difference_as_percent_of_the_mean_size": 18.9, "mean_absolute_difference_in_changes_between_members_as_percent_of_their_mean_size": null}}}, {"quantity": "one face's added resistivity times the film's thickness, in µΩ cm nm", "methods_and_checks": ["Plane-wave PAW DFT in the DFT code gave the probabilities with which the face reflects each Bloch state at the Fermi level of a half-infinite crystal into each other one. Boltzmann's equation then gave what that costs a current along the face, with the crystal's own band velocities and one mean free path for all states. Nothing is fitted. Each face is flat, and was relaxed in r²SCAN in its smallest repeat. All methods share those structures. Faces and their endings were chosen by their geometry, and not by their energies. drift_lost is 0 for a face that keeps every electron's velocity along it, and 1 for a diffuse one, and it passes 1 where electrons are turned back. One minus it is the specularity that gives a thick film the same resistivity under Fuchs' boundary condition on this crystal's own Fermi surface. That isn't the one that the free-electron formula would fit, nor the share that keeps its wavevector. The added resistivity times the thickness is for one such face on a film that is much thicker than the mean free path, and doesn't depend on that path. Both are means over the current's directions in the face, unless one is named. A point defect's cross-section is the rise in drift_lost over the flat bare face's, times the area for each defect. The atoms are frozen. Left out are roughness on scales beyond the cell, any conduction by surface states or by a covering layer itself, collisions while an electron lingers at the face, and a thin film's own quantised bands. This method missed its lab check. The main method differed from 14 measured rises in resistivity of thin single-crystal films, of 6 elemental metals, by a factor of 1.8 on average (all too low), with a guessed roughness or cover and the other face diffuse. In the one magnet it was over fourfold too low. It differed from 12 measured effects of covering or roughening a face by a factor of 2.0 on average, and on differences between one metal's covers did hardly better than predicting none. Nearly all of those measurements are from one laboratory. No compound has a firm check. Earlier calculations of scattering at faces missed too. For adsorbates in eight small cells, a cutoff of 570 eV, a thicker slab and a denser self-consistent mesh each moved drift_lost by at most 1.5%, four times the summed k-points by at most 3% (but one bare face's by 7%), and a deeper and finer relaxation by at most 6%. Cells 1.5 times as wide moved it by at most 3% for four rough faces and by +13% for an oxidised one, and raised four lone adsorbates' cross-sections by 0 to 23%. A smearing of 0.2 eV can itself change a face's reflections. Quantum wave packets, in tight-binding models fitted to DFT, were run on wide unrelaxed films 4 to 10 nm thick, with a lifetime of 15 fs. Their rise over the bulk's resistivity was the following multiple of this model's for the same finite film: 1.07 to 1.4 for rough Cu(111) and Cu(100), 1.4 to 1.6 for rough Rh(111), 1.6 to 2.4 for rough Mo(100), 0.8 to 0.9 for flat Cu(111), 1.2 to 1.3 for flat Rh(111), and 1.6 to 1.9 for flat Mo(100). On flat Cu(100) they gave a rise of 2 to 4%, where this model gives under 0.5%."], "members": [{"member": "Al8Mo3(001), ending in Al that lies 1.16 Å above the next layer, of Mo", "note": "Its values are averaged over the thermal window at 300 K, and aren't the Fermi level's alone. With one lifetime in place of one path, its drift_lost in r²SCAN is 0.20.", "r²SCAN": 147.7, "PBEsol": 118.07, "LAK": 187.32}, {"member": "Al8Mo3(100), ending in Al that lies 0.37 Å above the next layer, of Al (cut 1)", "note": "Its values are averaged over the thermal window at 300 K, and aren't the Fermi level's alone. With one lifetime in place of one path, its drift_lost in r²SCAN is 0.15. Its own record has a doubt.", "r²SCAN": 154.84, "PBEsol": 133.18, "LAK": 195.69}], "agreement": {"margin": 0.3, "all methods": {"on_each_member's_sign": {"agree": 2, "disagree": 0}, "on_each_pair's_order": {"agree": 1, "disagree": 0}}, "PBEsol against r²SCAN": {"on_each_member's_sign": {"agree": 2, "disagree": 0}, "on_each_pair's_order": {"agree": 1, "disagree": 0}, "mean_difference": -25.6, "mean_absolute_difference_as_percent_of_the_mean_size": 17.0, "mean_absolute_difference_in_changes_between_members_as_percent_of_their_mean_size": 111.6}, "LAK against r²SCAN": {"on_each_member's_sign": {"agree": 2, "disagree": 0}, "on_each_pair's_order": {"agree": 1, "disagree": 0}, "mean_difference": 40.2, "mean_absolute_difference_as_percent_of_the_mean_size": 26.6, "mean_absolute_difference_in_changes_between_members_as_percent_of_their_mean_size": 17.2}}}]}